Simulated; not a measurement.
{"formula": "C3H6Cl4CuN2O", "space_group": "P2_1/c", "property": "electric field gradients and quadrupole couplings", "method": {"name": "r²SCAN+rVV10", "program": "dft", "known_error": "In our tests on 74 crystals, none a known magnet or with a U, 83 quadrupole couplings lay typically 10% from the measured ones, but small ones can be far off, and in four salts with nearly degenerate d orbitals Fe's Mössbauer splittings were mostly 1.6 to 3 times too large."}, "notes": ["The gradients are for atoms at rest. Vzz is the tensor's principal value of largest size. A coupling is the size of eQVzz/h, for the isotope's tabulated quadrupole moment Q (Stone, IAEA, INDC(NDS)-0833, 2021). A site's number counts its element's sites in the structure's order.", "The gradients are those of the magnetic state, whose order, uneven filling of the orbitals or slight distortion can give a site a gradient or an asymmetry that the structure's symmetry forbids. Where it makes a site's atoms differ, the largest is given. An NQR line leaves out the hyperfine field of that order, which would split it.", "Our tests had no ²H, and no ¹⁴N in a molecule. Where water or a CH₃, NH₃ or NH₄ group turns, a measured coupling is an average, and can be far smaller.", "The remaining notes are on the crystal's structure and ground state.", "r²SCAN binds monovalent Cu in oxides too weakly against divalent Cu and the metal, by about 0.1 eV for each Cu atom in our test against measurement. So it makes Cu₂O unstable against CuO and Cu, though the real one is stable. r²SCAN binds monovalent Cu in halides too weakly against divalent Cu and the metal, by 0.3 to 0.5 eV for each Cu atom in our tests against measurement. So it makes the real CuCl, CuBr and CuI unstable, and halides with less Cu too stable.", "Without a U, the gap in r²SCAN+rVV10 of a compound with moments on an open d shell can be several times too narrow.", "r²SCAN+rVV10 can choose the wrong magnetic order, or give one to a crystal that really has none."], "caution": "Some of these results are doubtful; see the notes after them.", "values": {"sites": {"Cu": {"Vzz_1e21_V_per_m2": -15.3, "asymmetry": 0.1, "Vzz_axis": "at 86° to its shortest bond (to O)", "isotope": "63Cu", "quadrupole_coupling_size_MHz": 81.5, "highest_NQR_line_MHz": 40.8}, "C1": {"Vzz_1e21_V_per_m2": -2.96, "asymmetry": 0.33}, "C2": {"Vzz_1e21_V_per_m2": -2.8, "asymmetry": 0.44}, "C3": {"Vzz_1e21_V_per_m2": 1.24, "asymmetry": 0.46}, "O": {"Vzz_1e21_V_per_m2": -12.7, "asymmetry": 0.75, "isotope": "17O", "quadrupole_coupling_size_MHz": 7.85, "highest_NQR_line_MHz": 2.16}, "N1": {"Vzz_1e21_V_per_m2": -4.13, "asymmetry": 0.71, "isotope": "14N", "quadrupole_coupling_size_MHz": 2.04, "highest_NQR_line_MHz": 1.89}, "N2": {"Vzz_1e21_V_per_m2": -3.86, "asymmetry": 0.81, "isotope": "14N", "quadrupole_coupling_size_MHz": 1.91, "highest_NQR_line_MHz": 1.82}, "H1": {"Vzz_1e21_V_per_m2": 3.87, "asymmetry": 0.1, "isotope": "2H", "quadrupole_coupling_size_MHz": 0.267, "highest_NQR_line_MHz": 0.207}, "H2": {"Vzz_1e21_V_per_m2": 3.4, "asymmetry": 0.12, "isotope": "2H", "quadrupole_coupling_size_MHz": 0.235, "highest_NQR_line_MHz": 0.183}, "H3": {"Vzz_1e21_V_per_m2": 2.85, "asymmetry": 0.09, "isotope": "2H", "quadrupole_coupling_size_MHz": 0.197, "highest_NQR_line_MHz": 0.152}, "H4": {"Vzz_1e21_V_per_m2": 3.15, "asymmetry": 0.13, "isotope": "2H", "quadrupole_coupling_size_MHz": 0.217, "highest_NQR_line_MHz": 0.17}, "H5": {"Vzz_1e21_V_per_m2": 2.92, "asymmetry": 0.13, "isotope": "2H", "quadrupole_coupling_size_MHz": 0.202, "highest_NQR_line_MHz": 0.158}, "H6": {"Vzz_1e21_V_per_m2": 2.95, "asymmetry": 0.08, "isotope": "2H", "quadrupole_coupling_size_MHz": 0.204, "highest_NQR_line_MHz": 0.157}, "Cl1": {"Vzz_1e21_V_per_m2": 10.8, "asymmetry": 0.24, "isotope": "35Cl", "quadrupole_coupling_size_MHz": 21.3, "highest_NQR_line_MHz": 10.8}, "Cl2": {"Vzz_1e21_V_per_m2": 11.9, "asymmetry": 0.42, "isotope": "35Cl", "quadrupole_coupling_size_MHz": 23.5, "highest_NQR_line_MHz": 12.1}, "Cl3": {"Vzz_1e21_V_per_m2": 12.2, "asymmetry": 0.24, "isotope": "35Cl", "quadrupole_coupling_size_MHz": 24.1, "highest_NQR_line_MHz": 12.1}, "Cl4": {"Vzz_1e21_V_per_m2": 40.1, "asymmetry": 0.1, "isotope": "35Cl", "quadrupole_coupling_size_MHz": 79.1, "highest_NQR_line_MHz": 39.6}}}, "structure": {"cell": {"a": 8.972, "b": 13.696, "c": 7.177, "beta": 98.07}, "sites": [["Cu", "4e", 0.0863, 0.239, 0.3242], ["C", "4e", 0.3024, 0.5557, 0.171], ["C", "4e", 0.4194, 0.6139, 0.1414], ["C", "4e", 0.4867, 0.5239, 0.7326], ["O", "4e", 0.0952, 0.1131, 0.8506], ["N", "4e", 0.3637, 0.0295, 0.7498], ["N", "4e", 0.4508, 0.0629, 0.2979], ["H", "4e", 0.0095, 0.081, 0.7773], ["H", "4e", 0.0902, 0.097, 0.9832], ["H", "4e", 0.1826, 0.5674, 0.1451], ["H", "4e", 0.3025, 0.0881, 0.7834], ["H", "4e", 0.3422, 0.0858, 0.3014], ["H", "4e", 0.4231, 0.6859, 0.0829], ["Cl", "4e", 0.0979, 0.0727, 0.2829], ["Cl", "4e", 0.1038, 0.741, 0.916], ["Cl", "4e", 0.2969, 0.2404, 0.5417], ["Cl", "4e", 0.364, 0.6098, 0.643]], "relaxed_in": "r²SCAN+rVV10", "starting_structure": "a measured one from the Crystallography Open Database"}, "ground_state": {"method": "r²SCAN+rVV10", "program": "dft", "energy_above_hull_meV_per_atom": 147, "magnetic_order": "antiferromagnetic"}, "notes_on_the_results": {"notes": ["Among the atoms of Cu, Vzz lies along 2 different directions.", "By Löwdin's projections, Cu's d orbitals hold 9.38 electrons, and dxy + dx²−y² − (dxz + dyz)/2 − dz² is −0.57, with z along the axis of Vzz. These counts move charge from anions to cations, so they compare only between sites with like neighbours, and to about 0.03 electron. A positive imbalance makes Vzz more positive, but uneven p orbitals, which aren't counted, often outweigh it.", "Where the asymmetry is near 1, Vzz's sign and axis say little."]}, "run_times": {"this_property": ["r²SCAN+rVV10 single point with electric field gradients (68 atoms, 48 k-points, spin-polarised): 2.2 min on 16 vCPUs (AMD EPYC).", "r²SCAN+rVV10 single point (68 atoms, 48 k-points, spin-polarised): 2.7 min on 16 vCPUs (AMD EPYC).", "Together these used 79 vCPU-minutes."]}}